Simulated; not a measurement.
{"formula": "Sb2Se3", "space_group": "Pnma", "property": "point defect", "of": {"defect": "Sn on Sb's site", "site": ["Sb", "4c", 0.0339, 0.25, 0.2383]}, "method": {"name": "DD-RSH-CAM supercell at one k-point, with the atoms held where r²SCAN+rVV10 left them after a search in PBEsol, and corrected for its size", "program": "VASP 6.6.1, with our DFT code for the band gap and the permittivities, our DFT code for the step to the valence-band top, and pydefect 0.10.1 for the correction", "known_error": "Seventeen donors' levels were 0.19 eV from measured ones on average, but the six deeper than 0.1 eV were 0.4 off and the worst 1.7. Any check of this hybrid's levels against measurement, here or in the notes, used r²SCAN's step from the supercell's highest filled level to the valence-band top. None was repeated with the hybrid's own step, which is used here. That step is calculated in our DFT code, and is taken to be the same in VASP."}, "notes": ["Charges from +1 to −1 were calculated, in a supercell of 60 atoms whose images lie 11.5 Å apart. There, at one mean-value k-point, away from Γ, VASP relaxed eleven defect structures with PBEsol, and then, with r²SCAN+rVV10, the best at each charge that the defect held. A relaxation stops, often at its first step in the second functional, once it is predicted to gain under 4 meV more in the first or 8 meV in the second, and that gain is counted. One that runs out of steps may have up to 50 meV left. The size correction (after Kumagai and Oba) uses a static permittivity of 11.5 to 16.3 by axis. Of two sites it is on the one that is lowest at a charge of −1, by 0.09 eV in PBEsol. Its other charges were started only there, and on another site its levels may differ.", "Only the nearest neighbours are listed, so longer bonds may be left out.", "The remaining notes are on the crystal's structure and ground state.", "A crystal with this formula and space group has been made, but this one began from another, predicted structure, and needn't have the same arrangement of atoms.", "Without spin–orbit coupling, a narrow gap in r²SCAN+rVV10 of a compound of Sb, Te, Hg or Tl can be too wide as well as too narrow."], "caution": "Some of these results are doubtful; see the notes after them.", "structure": {"cell": {"a": 12.557, "b": 3.818, "c": 12.446}, "sites": [["Sb", "4c", 0.0339, 0.25, 0.2383], ["Sb", "4c", 0.2453, 0.25, 0.442], ["Se", "4c", 0.1109, 0.25, 0.961], ["Se", "4c", 0.2403, 0.25, 0.2336], ["Se", "4c", 0.485, 0.25, 0.8837]], "relaxed_in": "r²SCAN+rVV10", "starting_structure": "a calculated one from the Alexandria database"}, "values": {"host_band_gap_eV": 0.98, "stable_charges": [0, -1], "further_charges_may_be_stable": true, "transition_levels": [{"charges": "0/-1", "above_valence_band_eV": 0.36, "below_conduction_band_eV": 0.61}]}, "ground_state": {"method": "r²SCAN+rVV10", "program": "our DFT code", "energy_above_hull_meV_per_atom": 67, "magnetic_order": "none"}, "notes_on_the_results": {"notes": ["The perfect crystal gains by a distortion that a defect or a carrier set off in another calculation, so it is probably unstable at 0 K, and these numbers are for the undistorted form.", "VASP then ran DD-RSH-CAM on four of the defect's structures and on the perfect cell, with the atoms held. Those are the states that were stable in r²SCAN or might become so, and the hybrid hasn't tested any other charge. The valence-band top is the perfect cell's highest level, moved by DD-RSH-CAM's own step from its k-point to the true top, and the gap of 1.0 eV is DD-RSH-CAM's by our DFT code. These values leave out spin–orbit coupling, which narrows the ground state's gap by 0.07 eV. The step from the perfect cell's highest filled level to the valence-band top is 0.25 eV, by two DD-RSH-CAM runs in our DFT code on r²SCAN+rVV10's structures: the perfect supercell at its one k-point, and the crystal's own cell on a k-mesh. Having only one k-point shifts that level, usually downwards through the exact exchange, and counting the step from it cancels that error. DD-RSH-CAM's share of exact exchange falls from 100% at short range to 10% at long range, which is the inverse of the crystal's electronic permittivity, and is half way between at 0.4 Å.", "As the Fermi level rises through the gap, the defect's charge goes from 0 to −1. (0/−1) lies 0.36 eV above the valence-band top and 0.61 eV below the conduction-band bottom. No positive state was found to be stable in the gap (but no starting structure put a second hole into the first one's distortion).", "Counting from the valence-band top, the study from r²SCAN+rVV10's energies, in HSE06's gap of 0.9 eV, has (0/−1) at 0.33 eV. That puts (0/−1) 0.56 eV below HSE06's conduction-band bottom. That study's energy at a charge of 0 isn't plain r²SCAN's, whose self-interaction tends to spread a carrier. The trapped hole's energy is taken from its orbital, as calculated in the same structure without that carrier.", "At a charge of −1, it has 3 Se at 2.73 to 2.77 Å, where Sb had 3 Se at 2.59 to 2.64 Å. At a charge of 0, with one unpaired electron and 50% of the atoms' spin on one Sn and two Se, it has 3 Se at 2.64 to 2.69 Å, where Sb had 3 Se at 2.59 to 2.64 Å.", "With self-interaction taken out, the study in r²SCAN traps a hole 0.33 eV from the valence-band top, at a charge of 0. Methods can differ by half an eV or more on such a carrier, even on one structure.", "The remaining notes are on the crystal's structure and ground state.", "The crystal lies 67 meV per atom above another structure of this formula, a measured one (COD 1537807) in space group Pnma too but with its atoms arranged differently."]}, "run_times": {"this_property": ["Our DFT code, r²SCAN DFPT permittivity and Born charges with their ground state (20 atoms, 90 k-points, further k-points of its own for the field's response): 4.5 min on 16 vCPUs (Intel Xeon).", "Our DFT code, RPA@r²SCAN dielectric matrix at one q-point with its ground state (20 atoms, 2 k-points, 2,489 empty bands, 100 eV screening cutoff): 4.1 min on 16 vCPUs (Intel Xeon).", "Our DFT code, DD-RSH-CAM single point (20 atoms, 32 k-points): 7.6 min on 32 vCPUs (Intel Xeon).", "Our DFT code, DD-RSH-CAM's screened stand-in single point with band energies (20 atoms, 32 k-points, bands at 1 k-point): 6.6 min on 32 vCPUs (Intel Xeon).", "Our DFT code, r²SCAN single point (20 atoms, 20 k-points): 20 s on 4 vCPUs (AMD EPYC).", "Our DFT code, r²SCAN single point (20 atoms, 90 k-points): 13 s on 16 vCPUs (AMD EPYC).", "Our DFT code, r²SCAN single point with band energies (20 atoms, 40 k-points, bands at 74 k-points): 32 s on 16 vCPUs (AMD EPYC).", "Our DFT code, r²SCAN single point with band energies, 2 runs (20 atoms, bands at 4 k-points): 17 s (32 k-points) and 30 s (40 k-points) on 4 vCPUs (AMD EPYC).", "Our DFT code, HSE06 single point with band energies (20 atoms, 32 k-points, bands at 1 k-point): 3.0 min on 32 vCPUs (AMD EPYC).", "Our DFT code, r²SCAN DFPT Γ-point phonons, permittivity and Born charges with their ground state (20 atoms, 90 k-points, further k-points of its own for the field's response): 4.6 min on 16 vCPUs (Intel Xeon).", "pydefect, finite-size charge corrections, 16 runs: 2 to 4 s each on 4 vCPUs (Intel Xeon), summing to 38 s.", "Our DFT code, DD-RSH-CAM single point of the perfect supercell for the step to the valence-band top (60 atoms, 1 k-point): 48 s on 16 vCPUs (Intel Xeon).", "Our DFT code, DD-RSH-CAM single point with band edges for the step to the valence-band top (20 atoms, 28 k-points): 87 s on 16 vCPUs (Intel Xeon).", "Its runs, timed or not, include those on the perfect crystal, and the semilocal search for the defect's structures."]}}